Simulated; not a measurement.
{"formula": "CsSmS2", "space_group": "P6_3/mmc", "property": "orbital make-up of the electronic states", "method": {"name": "r²SCAN+rVV10, with Löwdin's projections of the states", "program": "our DFT code", "known_error": "In our tests on 61 crystals, our DFT code and VASP agreed within 0.05 eV on a centre and 1 point on a share nine times in ten, but another choice of orbitals often changes a share by 10 to 60% of itself, and typically moves a centre by 0.1 eV, or by 0.3 for an early metal's d and 0.7 for a metal's p."}, "notes": ["Our DFT code projects the states on free atoms' orbitals, made orthogonal by Löwdin's method, and our own script averages over energy, so counts and shares are approximate.", "A shell's centre is the mean energy of the middle 80% of its filled states, over all its element's atoms, and its marks are the means around their 10% and 90% points. Its count includes its share of the bonds, so a formally empty shell has one too.", "Energies are from the valence-band top, and states are counted down to −17 eV. A shell may have gaps between its marks, so its centre is a mean and needn't be a level. Weight in a distant band can pull a mark far out, and the centre too.", "The shares of the highest filled and the lowest empty state are means over any states that are degenerate with them. Those within 0.3 eV can differ, since a flatter band nearby can outweigh that state.", "The rest of the states lies in shells that aren't named, such as most elements' outer s, or in no orbital, as between the atoms. Most metals' empty p shells aren't projected on, so their neighbours' counts and shares take in part of that weight.", "The empty d shell of Cs isn't projected on, so the other atoms' shares take in part of that weight.", "The d shell of Sm is wide enough to take in part of the neighbours' states, so its weight in the filled states can be too high.", "These states are calculated without spin–orbit coupling, which would split Cs 5p.", "The remaining notes are on the crystal's structure and ground state.", "Sm is calculated as trivalent, with its 4f electrons held in the core, so their moment and levels are left out. Its PAW file is pslibrary's, regenerated with an added f projector that was set by agreement with VASP.", "Sm's empty 4f level may really lie below the conduction band, and narrow the gap.", "The gap in r²SCAN+rVV10 is usually too narrow, unless a real 4f level lies inside it."], "structure": {"cell": {"a": 4.144, "c": 16.063}, "sites": [["Cs", "2c", "1/3", "2/3", 0.25], ["Sm", "2a", 0, 0, 0], ["S", "4f", "1/3", "2/3", 0.5934]], "relaxed_in": "r²SCAN+rVV10", "starting_structure": "a calculated one from the Open Quantum Materials Database"}, "values": {"filled_shells": {"Cs 5p": {"electrons_per_atom": 6.0, "centre_eV": -7.79, "lower_mark_eV": -8.3, "upper_mark_eV": -7.5}, "Sm 5d": {"electrons_per_atom": 1.8, "centre_eV": null, "lower_mark_eV": null, "upper_mark_eV": -0.9}, "S 3p": {"electrons_per_atom": 4.9, "centre_eV": -1.22, "lower_mark_eV": -2.2, "upper_mark_eV": -0.4}}, "shares_within_0.3_eV_of_the_valence_band_top_percent": {"S 3p": 94, "Sm 5d": 2, "the rest": 4}, "shares_within_0.3_eV_of_the_conduction_band_bottom_percent": {"Sm 5d": 66, "S 3p": 7, "the rest": 28}, "shares_of_the_highest_filled_state_percent": {"S 3p": 98, "the rest": 2}, "shares_of_the_lowest_empty_state_percent": {"Sm 5d": 66, "S 3p": 5, "the rest": 30}}, "ground_state": {"method": "r²SCAN+rVV10", "program": "our DFT code", "energy_above_hull_meV_per_atom": 0, "magnetic_order_without_4f_moments": "none"}, "repeats": [{"of": "the analysis of the shells", "report": ["Where the record gives no value, any figure that this repeat has for it isn't a value either.", "Our own script projected VASP's r²SCAN+rVV10 states of our DFT code's structure on free atoms' orbitals, made orthogonal by Löwdin's method, so counts and shares are approximate.", "Filled states per atom, of the shells that this analysis covers, with their centre, and in brackets their mean energies around the 10% and the 90% mark: Cs 5p, 5.9 electrons at −7.77 eV (−8.32 to −7.47); Sm 5d, 1.8 electrons at −2.61 eV (−10.95 to −0.94); S 3p, 4.9 electrons at −1.21 eV (−2.19 to −0.35).", "Energies are from the valence-band top, and states are counted down to −17 eV. A shell may have gaps between its marks, and a little weight in a distant band can pull either one far out. The d shell of Sm is wide enough to take in part of its neighbours' states, so its count can be too high.", "The highest energy at which Cs 5p holds most of the states is −7.35 eV, and the next band begins 4.60 eV above that."]}, {"of": "the analysis of the band edges", "report": ["Where the record gives no value, any figure that this repeat has for it isn't a value either.", "Our own script projected VASP's r²SCAN+rVV10 states of our DFT code's structure on free atoms' orbitals, made orthogonal by Löwdin's method, so counts and shares are approximate.", "States within 0.3 eV of the valence-band top: 94% S 3p, 2% Sm 5d and 4% in other orbitals. The highest filled state itself is 98% S 3p.", "States within 0.3 eV of the conduction-band bottom: 66% Sm 5d, 7% S 3p and 27% in other orbitals. The lowest empty state itself is 66% Sm 5d, 5% S 3p and 29% in other orbitals.", "The analysis covers only Sm 5d and S 3p, so any other shell, such as the s of Cs and Sm, counts among the other orbitals, however large its part."]}], "notes_on_the_results": {"notes": ["Part of Sm 5d lies far down, among the s bands, which pull its lower mark down to −10.8 eV, and can pull its centre too, which comes out at −2.52 eV, so neither is given as a value.", "The highest energy at which Cs 5p holds most of the states is −7.34 eV, and the next band begins 4.55 eV above that."]}, "run_times": {"this_property": ["Our DFT code, r²SCAN+rVV10 single point with density of states (8 atoms, 147 k-points, 1,024-point k-mesh for the density of states): 12 s on 16 vCPUs (AMD EPYC)."]}}